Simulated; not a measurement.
{"formula": "NH6AsO4", "space_group": "I-42d", "property": "orbital make-up of the electronic states", "method": {"name": "r²SCAN, with Löwdin's projections of the states", "program": "our DFT code", "known_error": "In our tests on 61 crystals, our DFT code and VASP agreed within 0.05 eV on a centre and 1 point on a share nine times in ten, but another choice of orbitals often changes a share by 10 to 60% of itself, and typically moves a centre by 0.1 eV, or by 0.3 for an early metal's d and 0.7 for a metal's p."}, "notes": ["Our DFT code projects the states on free atoms' orbitals, made orthogonal by Löwdin's method, and our own script averages over energy, so counts and shares are approximate.", "A shell's centre is the mean energy of the middle 80% of its filled states, over all its element's atoms, and its marks are the means around their 10% and 90% points. Its count includes its share of the bonds, so a formally empty shell has one too.", "What a shell has below the lowest energy that is counted, as in the 2s bands of N, O and F, is left out, so its count can be short.", "Energies are from the valence-band top, and states are counted down to −12 eV, or −17 for As 4s. A shell may have gaps between its marks, so its centre is a mean and needn't be a level. Weight in a distant band can pull a mark far out, and the centre too.", "The shares of the highest filled and the lowest empty state are means over any states that are degenerate with them. Those within 0.3 eV can differ, since a flatter band nearby can outweigh that state.", "The rest of the states lies in shells that aren't named, such as most elements' outer s, or in no orbital, as between the atoms.", "The remaining notes are on the crystal's structure and ground state.", "The gap in r²SCAN is typically 20 to 30% too narrow, by our tests."], "structure": {"cell": {"a": 7.913, "c": 7.03}, "sites": [["N", "4a", 0, 0, 0], ["H", "8d", 0.3586, 0.25, 0.125], ["H", "16e", 0.061, 0.5835, 0.1626], ["As", "4b", 0, 0, 0.5], ["O", "16e", 0.0983, 0.6457, 0.888]], "relaxed_in": "r²SCAN", "starting_structure": "a calculated one from the Materials Project"}, "values": {"filled_shells": {"N 2p": {"electrons_per_atom": 4.2, "centre_eV": -6.51, "lower_mark_eV": -6.9, "upper_mark_eV": -5.2}, "H 1s": {"electrons_per_atom": 0.4, "centre_eV": -6.44, "lower_mark_eV": -7.4, "upper_mark_eV": -4.8}, "As 4s": {"electrons_per_atom": 0.6, "centre_eV": -8.23, "lower_mark_eV": -8.9, "upper_mark_eV": -5.8}, "As 4p": {"electrons_per_atom": 1.2, "centre_eV": -4.03, "lower_mark_eV": -6.3, "upper_mark_eV": -2.1}, "O 2p": {"electrons_per_atom": 5.0, "centre_eV": -1.82, "lower_mark_eV": -6.1, "upper_mark_eV": -0.2}}, "shares_within_0.3_eV_of_the_valence_band_top_percent": {"O 2p": 97, "N 2p": 1, "the rest": 1}, "shares_within_0.3_eV_of_the_conduction_band_bottom_percent": {"H 1s": 33, "As 4s": 22, "O 2p": 16, "the rest": 30}, "shares_of_the_highest_filled_state_percent": {"O 2p": 99, "the rest": 1}, "shares_of_the_lowest_empty_state_percent": {"H 1s": 35, "As 4s": 21, "O 2p": 14, "the rest": 31}}, "ground_state": {"method": "r²SCAN", "program": "our DFT code", "energy_above_hull_meV_per_atom": 52, "magnetic_order": "none"}, "notes_on_the_results": {"notes": ["The remaining notes are on the crystal's structure and ground state.", "Another structure of this formula, one from the Materials Project in space group I-42d too but with its atoms arranged differently, lies 18 meV per atom below the crystal."]}, "run_times": {"this_property": ["Our DFT code, r²SCAN single point with density of states (24 atoms, 5×5×5 k-mesh, 11×11×11 k-mesh for the density of states): 25 s on 16 vCPUs (AMD EPYC)."]}}